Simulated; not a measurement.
{"formula": "FeAl", "space_group": "P4/mmm", "property": "the elastic constants, and the bulk, shear and Young's moduli", "method": {"name": "small strains, starting from the crystal as relaxed in r²SCAN+rVV10", "program": "our DFT code", "run_in": "r²SCAN+rVV10", "as_run": ["Our DFT code strained the relaxed crystal, in r²SCAN+rVV10."], "by_quantity": ["bulk modulus: r²SCAN+rVV10, Hill's mean"], "in_general": "The cell is strained slightly along each independent direction, its atoms are relaxed, and the elastic constants are read from the stresses, in the ground state's own method and magnetic order. The moduli are Hill's means for a dense polycrystal at 0 K. They say how a perfect crystal gives at first, and nothing of when it yields or breaks. Our DFT code, VASP or ABINIT gives the forces and stresses, and our own scripts fit the constants to them. Outside our DFT code they also relax the atoms, and they correct VASP's stress for its cutoff."}, "notes": ["Our DFT code strained the relaxed crystal, in r²SCAN+rVV10."], "caution": "Some of these results are doubtful; see the notes after them.", "structure": {"cell": {"a": 3.037, "c": 2.709}, "sites": [["Fe", "1a", 0, 0, 0], ["Al", "1d", 0.5, 0.5, 0.5]], "relaxed_in": "r²SCAN+rVV10", "starting_structure": "a measured one from the Crystallography Open Database"}, "values": {"bulk_modulus_in_GPa": 111, "shear_modulus_in_GPa": 63, "Young's_modulus_in_GPa": 159}, "notes_on_the_results": {"notes": ["Elastic constants in GPa (atoms relaxed under strains of about 2%, x along a and y in the plane of a and b): C₁₁ = 116, C₁₂ = 96.2, C₁₃ = 88.1, C₃₃ = 271, C₄₄ = 112, C₆₆ = 150.", "A polycrystal, by Hill's mean: bulk modulus 111 GPa, shear modulus 62.8 GPa, Young's modulus 159 GPa, Poisson's ratio 0.26. The crystal is so anisotropic that the mean is only a rough guide, since Reuss's and Voigt's bounds put the shear modulus between 35.6 and 90.1 GPa."]}, "run_times": {"this_calculation": ["Our DFT code, r²SCAN+rVV10 relaxation in a fixed cell for the elastic constants, 5 runs (4 atoms, 7,803 k-points, spin-polarised, 1 step): 14 to 43 s each on 16 vCPUs, summing to 2.4 min."]}}